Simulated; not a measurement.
{"formula": "Co2GaAl", "space_group": "P4/mmm", "property": "orbital make-up of the electronic states", "method": {"name": "r²SCAN, with Löwdin's projections of the states", "program": "our DFT code", "known_error": "In our tests on 61 crystals, our DFT code and VASP agreed within 0.05 eV on a centre and 1 point on a share nine times in ten, but another choice of orbitals often changes a share by 10 to 60% of itself, and typically moves a centre by 0.1 eV, or by 0.3 for an early metal's d and 0.7 for a metal's p."}, "notes": ["Our DFT code projects the states on free atoms' orbitals, made orthogonal by Löwdin's method, and our own script averages over energy, so counts and shares are approximate.", "A shell's centre is the mean energy of the middle 80% of its filled states, over all its element's atoms, and its marks are the means around their 10% and 90% points. Its count includes its share of the bonds, so a formally empty shell has one too.", "Energies are from the Fermi level, and states are counted down to −12 eV, or −17 for Ga 4s, Ga 4p and Al 3p. A shell may have gaps between its marks, so its centre is a mean and needn't be a level. Weight in a distant band can pull a mark far out, and the centre too.", "Densities of states are of both spins, and are converged to about 5%, except beside narrow peaks and in dips. Those at the Fermi level are averaged over about 0.1 eV, so beside a steep edge they take in its tail.", "The rest of the states lies in shells that aren't named, such as most elements' outer s, or in no orbital, as between the atoms. Most metals' empty p shells aren't projected on, so their neighbours' counts and shares take in part of that weight.", "The remaining notes are on the crystal's structure and ground state.", "r²SCAN can give a metal moments that are too large, or that the real one lacks, and can choose the wrong order."], "structure": {"cell": {"a": 2.868, "c": 5.591}, "sites": [["Co", "2g", 0, 0, 0.2491], ["Ga", "1c", 0.5, 0.5, 0], ["Al", "1d", 0.5, 0.5, 0.5]], "relaxed_in": "r²SCAN", "starting_structure": "a calculated one from the Materials Project"}, "values": {"filled_shells": {"Co 3d": {"electrons_per_atom": 8.0, "centre_eV": -1.83, "lower_mark_eV": -3.9, "upper_mark_eV": -0.8}, "Ga 4s": {"electrons_per_atom": 1.0, "centre_eV": -7.8, "lower_mark_eV": -10.9, "upper_mark_eV": -4.5}, "Ga 4p": {"electrons_per_atom": 2.4, "centre_eV": -4.55, "lower_mark_eV": -8.9, "upper_mark_eV": -1.5}, "Al 3p": {"electrons_per_atom": 2.3, "centre_eV": -4.4, "lower_mark_eV": -8.6, "upper_mark_eV": -1.5}}, "states_at_the_fermi_level_per_eV_per_atom": 0.29, "mean_states_per_eV_per_atom_in_ranges_from_the_fermi_level": {"−1.5 to 0 eV": 1.31, "−0.3 to 0 eV": 0.35, "0 to 0.3 eV": 0.25, "0 to 1.5 eV": 0.43}, "shares_at_the_fermi_level_percent": {"Co 3d": 73, "Ga 4p": 9, "Al 3p": 9, "Ga 4s": 1, "the rest": 9}, "states_at_the_fermi_level_per_eV_per_atom_of_its_element": {"Co 3d": 0.42, "Ga 4s": 0.009, "Ga 4p": 0.1, "Al 3p": 0.1}}, "ground_state": {"method": "r²SCAN", "program": "our DFT code", "energy_above_hull_meV_per_atom": 0, "magnetic_order": "antiferromagnetic"}, "notes_on_the_results": {"notes": ["Within 1.5 eV of the Fermi level the density of states, per eV and atom and averaged over about 0.1 eV, is highest (2.56) at −1.35 eV. It stays above half of that from −1.83 to −0.73 eV, which reaches beyond those 1.5 eV. Within 1.5 eV of the Fermi level it is lowest (0.23) at +0.30 eV."]}, "run_times": {"this_property": ["Our DFT code, r²SCAN single point with density of states (4 atoms, 1,008 k-points, 6,348-point k-mesh for the density of states, spin-polarised): 96 s on 4 vCPUs (AMD EPYC)."]}}